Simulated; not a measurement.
{"series": "Binding of H₃SiO₄⁻, to give La(III) with n × silicate, at a net charge of +3 − n", "what_changes": "the number of ligands, n", "about": "These values are gathered from the members' own records, and the series may have further members that aren't given here. A pair of members is compared in the methods that have both. The methods disagree on it if two put it in opposite orders, each by more than any stated margin, and it's otherwise too close to tell if one is within that margin. Signs are counted likewise. A percentage is null where the mean size is within the margin. Agreement between methods doesn't show that they're right.", "quantities": [{"quantity": "log₁₀ K of binding, with 12 outer waters", "methods_and_checks": ["Single points in def2-TZVPD and SMD water, with any CCSD(T) in a local approximation (DLPNO) and near its basis limit, on B3LYP-D4's structures and vibrations of the lowest forms that a learned potential proposed, at 25 °C. Any CCSD(T) has ωB97M-V's outer waters. All methods share their arrangements, which scatter by about 6 kJ/mol a solute, so small differences between members may be chance. Against 553 binding constants that were measured, or follow from measured constants, ωB97M-V's values with 12 outer waters were 2.5 powers of ten off on average (50% of their mean size), with a mean error of +1.8. The other methods' average misses were: PBE0-D3(BJ) 3.3, r²SCAN-D4 2.9, CCSD(T) 2.5 (on 131). Between like-charged cases that differ only in the ion or the ligand, the 2741 changes were off by 67% of their measured mean size, and 92% of the 1754 of a power of ten or more had the right sign. Within one oxidation state, the 2708 changes were off by 67% of their measured mean size, and 92% of the 1736 of a power of ten or more had the right sign. The check of ωB97M-V, whose marks were 2 powers of ten, 50% and 85%, was missed."], "members": [{"member": "n = 1", "note": "[La(H₂O)₉]³⁺ + H₃SiO₄⁻ ⇌ [La(H₃SiO₄)(H₂O)₇]²⁺ + 2 H₂O.", "ωB97M-V": 1.9, "PBE0-D3(BJ)": 3.9, "r²SCAN-D4": 1.5}, {"member": "n = 2", "note": "[La(H₃SiO₄)(H₂O)₇]²⁺ + H₃SiO₄⁻ ⇌ [La(H₃SiO₄)₂(H₂O)₆]⁺ + H₂O.", "ωB97M-V": 1.6, "PBE0-D3(BJ)": 1.1, "r²SCAN-D4": 0.7}], "agreement": {"margin": 0.5, "all methods": {"on_each_member's_sign": {"agree": 2, "disagree": 0}, "on_each_pair's_order": {"agree": 0, "disagree": 0, "too_close_to_tell": 1}}, "PBE0-D3(BJ) against ωB97M-V": {"on_each_member's_sign": {"agree": 2, "disagree": 0}, "on_each_pair's_order": {"agree": 0, "disagree": 0, "too_close_to_tell": 1}, "mean_difference": 0.75, "mean_absolute_difference_as_percent_of_the_mean_size": 71.4, "mean_absolute_difference_in_changes_between_members_as_percent_of_their_mean_size": null}, "r²SCAN-D4 against ωB97M-V": {"on_each_member's_sign": {"agree": 2, "disagree": 0}, "on_each_pair's_order": {"agree": 0, "disagree": 0, "too_close_to_tell": 1}, "mean_difference": -0.65, "mean_absolute_difference_as_percent_of_the_mean_size": 37.1, "mean_absolute_difference_in_changes_between_members_as_percent_of_their_mean_size": null}}}, {"quantity": "log₁₀ K of binding, with no outer waters", "methods_and_checks": ["Single points in def2-TZVPD and SMD water, with any CCSD(T) in a local approximation (DLPNO) and near its basis limit, on B3LYP-D4's structures and vibrations of the lowest forms that a learned potential proposed, at 25 °C. Each species' form was chosen by ωB97M-V, allowing for outer waters, and so needn't be its lowest without them, or in another method. Against 553 binding constants that were measured, or follow from measured constants, ωB97M-V's values with no outer waters were 9.3 powers of ten off on average (185% of their mean size), with a mean error of +9.3. The other methods' average misses were: PBE0-D3(BJ) 10.0, r²SCAN-D4 10.1, LC-ωPBE-D3(BJ) 10.4, CCSD(T) 9.1 (on 188). Between like-charged cases that differ only in the ion or the ligand, the 2741 changes were off by 121% of their measured mean size, and 93% of the 1754 of a power of ten or more had the right sign. Within one oxidation state, the 2708 changes were off by 120% of their measured mean size, and 93% of the 1736 of a power of ten or more had the right sign. The check of ωB97M-V, whose marks were 2 powers of ten, 50% and 85%, was missed."], "members": [{"member": "n = 1", "note": "[La(H₂O)₉]³⁺ + H₃SiO₄⁻ ⇌ [La(H₃SiO₄)(H₂O)₇]²⁺ + 2 H₂O.", "ωB97M-V": 8.6, "PBE0-D3(BJ)": 10.2, "r²SCAN-D4": 9.0, "LC-ωPBE-D3(BJ)": 9.7}, {"member": "n = 2", "note": "[La(H₃SiO₄)(H₂O)₇]²⁺ + H₃SiO₄⁻ ⇌ [La(H₃SiO₄)₂(H₂O)₆]⁺ + H₂O.", "ωB97M-V": 8.0, "PBE0-D3(BJ)": 8.7, "r²SCAN-D4": 9.0, "LC-ωPBE-D3(BJ)": 8.5}], "agreement": {"margin": 0.5, "all methods": {"on_each_member's_sign": {"agree": 2, "disagree": 0}, "on_each_pair's_order": {"agree": 0, "disagree": 0, "too_close_to_tell": 1}}, "PBE0-D3(BJ) against ωB97M-V": {"on_each_member's_sign": {"agree": 2, "disagree": 0}, "on_each_pair's_order": {"agree": 1, "disagree": 0}, "mean_difference": 1.15, "mean_absolute_difference_as_percent_of_the_mean_size": 13.9, "mean_absolute_difference_in_changes_between_members_as_percent_of_their_mean_size": 150.0}, "r²SCAN-D4 against ωB97M-V": {"on_each_member's_sign": {"agree": 2, "disagree": 0}, "on_each_pair's_order": {"agree": 0, "disagree": 0, "too_close_to_tell": 1}, "mean_difference": 0.7, "mean_absolute_difference_as_percent_of_the_mean_size": 8.4, "mean_absolute_difference_in_changes_between_members_as_percent_of_their_mean_size": 100.0}, "LC-ωPBE-D3(BJ) against ωB97M-V": {"on_each_member's_sign": {"agree": 2, "disagree": 0}, "on_each_pair's_order": {"agree": 1, "disagree": 0}, "mean_difference": 0.8, "mean_absolute_difference_as_percent_of_the_mean_size": 9.6, "mean_absolute_difference_in_changes_between_members_as_percent_of_their_mean_size": 100.0}}}, {"quantity": "the product's shortest bond from the centre to that ligand, in Å", "methods_and_checks": ["B3LYP-D4 in C-PCM water, with no outer waters. Each species' form was chosen by ωB97M-V, allowing for outer waters, and so needn't be its lowest without them, or in another method."], "members": [{"member": "n = 1", "note": "In [La(H₃SiO₄)(H₂O)₇]²⁺.", "B3LYP-D4": 2.398}, {"member": "n = 2", "note": "In [La(H₃SiO₄)₂(H₂O)₆]⁺.", "B3LYP-D4": 2.42}]}]}